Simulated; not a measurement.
{"formula": "BeTe", "space_group": "R-3m", "property": "refractive index and optical absorption", "method": {"name": "r²SCAN with spin–orbit coupling, by independent particles, with the shift that would give HSE06's gap without the coupling, and without excitons, local fields or phonons", "program": "dft", "known_error": "In our tests it missed 15 measured gaps of compounds of Tl, Pb or Bi by 0.4 eV on average, mostly too low, and eight refractive indices were 4% too high."}, "notes": ["Each transition is smeared by 0.1 eV, which limits how well an onset is placed.", "Local fields would lower the index and the absorption most for light polarised perpendicular to its layers. In our tests on four layered semiconductors, that index less the one within the layers was 0.2 to 0.6 too high, so a large birefringence may be half the real one, and a small one many times too small or of the wrong sign.", "The onsets share the error of HSE06's gap. In our tests on 150 semiconductors to which it gave 1 to 4 eV, HSE06 missed the measured gap by 0.3 eV on average, and was up to about 1 eV too narrow in ionic ones.", "The remaining notes are on the crystal's structure and ground state.", "The gap in r²SCAN+rVV10 is typically 20 to 30% too narrow, by our tests.", "With spin–orbit coupling a gap in r²SCAN+rVV10 is usually too narrow, so it needn't be nearer the real one than the gap without."], "caution": "Some of these results are doubtful; see the notes after them.", "values": {"refractive_index_at_long_wavelengths": 2.58, "electronic_permittivity": 6.65, "refractive_index_at_589_nm": 2.72, "refractive_index_at_589_nm_by_polarisation": {"across c": 2.75, "along c": 2.68}, "birefringence_at_long_wavelengths": 0.048, "birefringence_at_589_nm": 0.064, "abbe_number": null, "onset_of_direct_absorption_at_1_per_μm_eV": 3.74, "onset_above_band_gap_eV": 1.5, "onset_of_direct_absorption_at_10_per_μm_eV": 4.3, "direct_absorption_at_589_nm_per_μm": 0, "efficiency_of_an_ideal_solar_cell_0.5_μm_thick_by_direct_absorption_percent": 0.4}, "measured": ["Measured on BeTe (zinc blende, F-43m): electronic permittivity 7 (298 K, infrared reflection).", "Measured on BeTe (F-43m): electronic permittivity 6.9.", "Measured on BeTe (F-43m): refractive index 2.65 (at 589 nm)."], "structure": {"cell": {"a": 3.953, "c": 20.874}, "sites": [["Be", "6c", 0, 0, 0.1279], ["Te", "6c", 0, 0, 0.2485]], "relaxed_in": "r²SCAN+rVV10", "starting_structure": "a calculated one from the Alexandria database"}, "ground_state": {"method": "r²SCAN+rVV10", "program": "dft", "energy_above_hull_meV_per_atom": 109, "magnetic_order": "none"}, "notes_on_the_results": {"notes": ["Every transition is moved up by 0.35 eV, which without the coupling would make the least direct gap 3.47 eV, as in HSE06. The coupling narrows r²SCAN's least direct gap by 0.30 eV, to 2.82 eV, which the shift makes 3.17 eV. It narrows r²SCAN's band gap by 0.30 eV, and the same change turns the 2.54 eV in HSE06 into 2.24 eV.", "Direct absorption that is under 1 per μm, but can still matter in a thick piece, begins at the least direct gap of 3.17 eV.", "The polarisations' onsets lie close together: their spread, from where one reaches 1 per μm to where all do, is 0.06 eV.", "Up to 10 eV, the mean ε₂, smoothed by 0.1 eV, has a peak of 24 at 5.8 eV.", "The mean index rises by 0.1156 from 656 to 486 nm, for an Abbe number of 14.9, which doesn't count, since with phonons the crystal would absorb some of that light across its indirect gap.", "Sunlight (AM1.5G) offers 10.0 mA/cm² above the band gap of 2.24 eV, of which a film 500 nm thick on a mirror, with no reflection at its front, absorbs 0.2 by direct transitions. With only the radiative loss of a perfect absorber with that gap, a film's efficiency would be 0.4%. With so indirect a gap a real film also absorbs with a phonon's help, as silicon does, and could be far more efficient.", "Without the coupling, by the same functional and shift, absorption would reach 1 per μm at 3.91 eV, which is 1.37 eV above its band gap of 2.54 eV; the spread between polarisations would be 0.23 eV; the index at 589 nm would be 2.72; a film's efficiency would be 0.2%.", "The remaining notes are on the crystal's structure and ground state.", "The crystal lies 109 meV per atom above another structure of this formula, one from the Materials Project in space group F-43m."]}, "run_times": {"this_property": ["r²SCAN single point, 2 runs (4 atoms): 5 s (108 k-points) and 7 s (500 k-points) on 4 vCPUs (AMD EPYC).", "r²SCAN single point with band energies, 5 runs (4 atoms, 108 k-points): from 5 s (bands at 18 k-points) to 7 s (bands at 80 k-points) on 4 vCPUs (AMD EPYC), summing to 29 s.", "HSE06 single point with band energies (4 atoms, 108 k-points, bands at 5 k-points): 8 s on 16 vCPUs (AMD EPYC).", "r²SCAN+SOC single point with band energies (4 atoms, 108 k-points, with a search for the band edges over many further k-points): 6 s on 16 vCPUs (AMD EPYC).", "r²SCAN+SOC single point with independent-particle optics (4 atoms, 196 k-points, 42,336-point k-mesh for the optics, 74 bands): 4.6 min on 16 vCPUs (AMD EPYC).", "r²SCAN single point with independent-particle optics (4 atoms, 196 k-points, 42,336-point k-mesh for the optics, 37 bands): 50 s on 16 vCPUs (AMD EPYC).", "r²SCAN single point with independent-particle optics (4 atoms, 196 k-points, 37 bands, k·p interpolation between the k-points): 25 s on 4 vCPUs (AMD EPYC).", "Together these used 96 vCPU-minutes."]}}